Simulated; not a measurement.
{"formula": "Ca2PtSnO6", "space_group": "P2_1/c", "property": "point defect", "of": {"defect": "Er on Ca's site"}, "method": {"name": "r²SCAN supercell at one k-point, searched from several starting structures in PBEsol, corrected for its size, and set against HSE06's band edges, with the 4f electrons of Er held in the core, as many as Er³⁺ has", "program": "VASP 6.6.1, with our DFT code for the band edges and the permittivity, and pydefect 0.10.1 for the correction", "known_error": "This sort of defect wasn't checked systematically, but donors' levels deeper than 0.1 eV were 0.4 eV from measured ones on average, and anion vacancies' 0.6 eV; any level at which the 4f shell of Er gains or loses an electron is missing, and so is any charge that needs one; formation energies were 0.5 eV off for Schottky and Frenkel pairs, nearly all in halides, and a like calculation of neutral oxygen vacancies was 0.8 eV off."}, "notes": ["Charges from +1 to −1 were calculated, in a supercell of 80 atoms whose images lie 10.9 Å apart. There, at one mean-value k-point, away from Γ, VASP relaxed ten defect structures with PBEsol, and then, with r²SCAN, the best at each charge that the defect held. A relaxation stops, often at its first step in the second functional, once it is predicted to gain under 4 meV more in the first or 8 meV in the second, and that gain is counted. One that runs out of steps may have up to 50 meV left. The size correction (after Kumagai and Oba) uses a static permittivity of 12.8 to 15.7 by axis.", "Only the nearest neighbours are listed, so longer bonds may be left out. In such a compound of Pt, HSE06's gap may be too wide as well as too narrow, and the levels' depths err with it. The edges' error also passes into the formation energies of charged states, and of those with a shallow or localised carrier.", "The remaining notes are on the crystal's structure and ground state.", "In our tests on compounds of Rh, Ir, Pd, Pt or Au with oxygen or a halogen, the gap in r²SCAN was typically 30 to 50% narrower than HSE06's, which may itself be too wide."], "caution": "Some of these results are doubtful; see the notes after them.", "structure": {"cell": {"a": 5.456, "b": 5.64, "c": 9.451, "beta": 124.56}, "sites": [["Ca", "4e", 0.2319, 0.0589, 0.7487], ["Pt", "2a", 0, 0, 0], ["Sn", "2d", 0.5, 0, 0.5], ["O", "4e", 0.1398, 0.2014, 0.4462], ["O", "4e", 0.245, 0.6999, 0.4441], ["O", "4e", 0.3537, 0.0382, 0.2471]], "relaxed_in": "r²SCAN", "starting_structure": "a calculated one from the Alexandria database"}, "values": {"host_band_gap_eV": 2.76, "stable_charges": [1, 0], "further_charges_may_be_stable": true, "transition_levels": [{"charges": "+1/0", "above_valence_band_eV": 2.21, "below_conduction_band_eV": 0.55, "kind": "electron localised at the defect"}], "formation_energy_with_fermi_level_at_valence_band_top_eV": {"+1": -0.88, "0": 1.33}, "formation_energy_with_fermi_level_in_mid_gap_eV": 0.5, "growth_for_these_energies": {"favours_the_defect": "most", "chemical_potentials_from_elements_at_0_K_eV": {"Er": -8.5, "Ca": -5.45}, "in_equilibrium_with": ["the phases into which the crystal would decompose, in its place", "elemental Pt", "solid CaPtO₃ from the Materials Project", "solid CaSnO₃ from the Materials Project", "solid Ca₂SnO₄ from the Materials Project", "solid Er₂Pt₂O₇ from the Materials Project"]}, "unpaired_electrons_outside_4f_shells": {"+1": 0, "0": 1}, "capture_of_a_carrier": {"charge_before": 0, "captures": "hole", "zero_phonon_line_eV": 2.21, "relaxation_energy_eV": 0.81, "mean_phonon_energy_meV": 61, "huang_rhys_factor": 13.3, "classical_barrier_to_nonradiative_capture_eV": 0.6, "emission_peak_if_radiative_eV": 1.4, "emission_width_at_300_K_eV": 0.58}}, "ground_state": {"method": "r²SCAN", "program": "our DFT code", "energy_above_hull_meV_per_atom": 37, "magnetic_order": "none"}, "notes_on_the_results": {"notes": ["Aligned by the mean electrostatic potential, HSE06's valence-band top lies 0.91 eV below r²SCAN's, and its conduction-band bottom 0.26 eV above r²SCAN's, whose gap is 1.59 eV with the supercell's settings. These values leave out spin–orbit coupling, which narrows the ground state's gap by 0.09 eV. Unless it is said below, a deep level stays put while those edges move, so its depth changes by that edge's shift.", "At the level (+1/0) the electron is localised on a single Pt (one with 6 O neighbours). Its energy is taken from the orbital that it fills, in the distorted cell with that orbital empty, since r²SCAN would spread it out, and moves with the conduction-band bottom from r²SCAN to HSE06. It isn't known whether the defect can turn negative, since no starting structure put a second electron into the first one's distortion.", "At a charge of +1, it has 8 O at 2.25 to 2.61 Å, where Ca had 8 O at 2.30 to 2.79 Å. At a charge of 0 the defect has the localised electron. 49% of its orbital is on one Pt, with 24% in all on two O nearby. The Pt's 6 bonds to O, of 2.03 Å, lengthen by between 0.02 and 0.18 Å.", "These energies put the crystal 37 meV per atom above its competing phases of other formulas, so it is taken as level with them, which narrows the chemical potentials' range or fixes them.", "At a charge of 0 the defect can capture a hole from the valence-band top, which frees 2.21 eV. The atoms then move, by 2.1 amu^½ Å in mass-weighted distance, and give 0.81 eV to phonons, so the emission peaks at 1.40 eV. Of that relaxation, 0.20 eV is the correction for the cell's size, mostly for the ions' polarisation beyond it. The motion and its forces are only those within the cell. By the forces that set off that motion, the phonons' mean energy is 61 meV, and so the Huang–Rhys factor is 13. That makes the band 0.52 eV wide at half its height in the cold, and 0.58 eV at 300 K. The two states' parabolas cross 0.60 eV up, which is the classical barrier to capture without light. Any error in HSE06's gap passes into these energies. Stiff modes rule the phonons' mean energy, so the Huang–Rhys factor is a lower bound. This isn't the light of a transition within Er's own d or f shells, which wasn't calculated. In our tests in GaN, this method's emission peaks were 0.15 to 0.9 eV too low.", "The 4f electrons of Er are held in the core, so any band edge, level or trapping that they would bring is left out. At a charge of −1 the extra electrons spread widely from each of the search's usual starting structures that settled in PBEsol, whose conduction band lies too low. So four distorted starting structures were relaxed again at a k-point where that band lies 0.10 eV higher. None gave a settled structure with those electrons localised in the gap. A DX centre isn't ruled out.", "By this method an electron also traps itself in the perfect crystal, by perhaps 0.21 eV, so no more than the rest of its depth binds it to the defect.", "O₂ is taken as no richer than at 1000 K and 1 bar, and all else is at 0 K. With the Fermi level less than 0.88 eV above the valence-band top its energy is below zero, so it would form until it had pushed the Fermi level back."]}, "run_times": {"this_property": ["Our DFT code, r²SCAN single point (20 atoms, 36 k-points): 11 s on 4 vCPUs (AMD EPYC).", "Our DFT code, HSE06 single point with band energies (20 atoms, 40 k-points, bands at 2 k-points): 87 s on 16 vCPUs (AMD EPYC).", "Our DFT code, r²SCAN single point with band energies (20 atoms, 72 k-points, bands at 4 k-points): 14 s on 4 vCPUs (AMD EPYC).", "Our DFT code, r²SCAN DFPT Γ-point phonons, permittivity and Born charges with their ground state (20 atoms, 72 k-points, further k-points of its own for the field's response): 91 s on 16 vCPUs (AMD EPYC).", "pydefect, finite-size charge corrections, 13 runs: 2 to 3 s each on 4 vCPUs (AMD EPYC), summing to 29 s.", "Its runs, timed or not, include those on the perfect crystal, and any on an element, but not those behind its hull of competing phases."]}}